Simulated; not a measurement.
{"formula": "NaOs2Br8", "space_group": "P-1", "property": "magnetic ground state among collinear orders", "method": {"name": "r²SCAN+rVV10", "program": "dft", "known_error": "On insulators without a U in our tests, it told rightly whether a magnet has a net moment or is an antiferromagnet in 124 of 135, missed measured ordered moments by 0.4 μB on average, and gave an order to 9 of 22 that really have none. Its competing phases and elements may have used any of our builds. Put on one zero, their energies agreed within 0.13 meV per atom in nine of ten, but about one magnetic run in fifty ended in another state."}, "notes": ["The moments are spins alone, and a site's is that within a sphere whose radius is about 0.4 of its atom's shortest bond.", "The values with spin–orbit coupling rest on a further run, with no atom moved and the spins started along c. All the others leave it out."], "caution": "Some of these results are doubtful; see the notes after them.", "values": {"magnetic_order": "antiferromagnetic", "kind_of_order_is_decided_in_this_method": true, "net_moment_μB_per_formula_unit": 0.0, "site_moments_μB": {"Os": [0.25, -0.25]}, "with_spin_orbit": {"sizes_of_spin_moments_μB": {"Os": 0.25}}, "without_it_on_the_same_k_points": {"sizes_of_spin_moments_μB": {"Os": 0.25}}, "list_of_orders": [{"order": "the ground state's order (spins opposed in none of the Os–Os pairs at 4.76 Å, all at 6.64 Å and all at 6.97 Å)", "energy_meV_per_magnetic_atom": -6.4}, {"order": "spins opposed in all of the Os–Os pairs at 4.76 Å, all at 6.64 Å and none at 6.97 Å", "energy_meV_per_magnetic_atom": -6.2}, {"order": "spins opposed in all of the Os–Os pairs at 4.76 Å, none at 6.64 Å and none at 6.97 Å", "energy_meV_per_magnetic_atom": -5.0}, {"order": "spins opposed in none of the Os–Os pairs at 4.76 Å, none at 6.64 Å and all at 6.97 Å", "energy_meV_per_magnetic_atom": -5.0}, {"order": "parallel spins", "energy_meV_per_magnetic_atom": 0}]}, "structure": {"cell": {"a": 7.236, "b": 6.801, "c": 6.784, "alpha": 88.2, "beta": 106.71, "gamma": 106.06}, "sites": [["Na", "1a", 0, 0, 0], ["Os", "2i", 0.4488, 0.8317, 0.9569], ["Br", "2i", 0.138, 0.7888, 0.6767], ["Br", "2i", 0.237, 0.6884, 0.1756], ["Br", "2i", 0.2909, 0.296, 0.8034], ["Br", "2i", 0.3904, 0.1951, 0.3063]], "relaxed_in": "r²SCAN+rVV10", "starting_structure": "a calculated one from the Alexandria database"}, "ground_state": {"method": "r²SCAN+rVV10", "program": "dft", "energy_above_hull_meV_per_atom": 23}, "notes_on_the_results": {"notes": ["By their coarse meshes of k-points, the list's energies can be several meV off.", "The crystal's relaxation moved far from the starting structure.", "Spins are parallel out to 4.76 Å, and opposed in all of the Os–Os pairs at 6.71 Å and in all at 6.78 Å. The spins form alternating (1 0 −1) layers, 5.5 Å apart.", "This is the lowest state found from 22 collinear starts. The list's distances and energies, per Os, are from rougher runs with fewer k-points, on the structure relaxed from parallel spins. With the two compared states relaxed and with the full k-points, this state lies 7.3 meV per Os below parallel spins. The list leaves out further states, from −1.6 up.", "In r²SCAN+rVV10, a gap as narrow as this crystal's is often half the real one, or less."]}}